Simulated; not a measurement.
{"step": "SiClCH3* → SiCH3* + Cl*", "face": "PtSi(011)", "about": "Part of a network of reactions for the thermal atomic layer deposition of PtSi on itself. The slab was cut from the crystal at rev-vdW-DF2's lattice (a = 5.657, b = 3.626, c = 5.967 Å), and is 8.2 Å thick, with its lowest 50% of atoms held and Si outermost. In rev-vdW-DF2 it had the lowest surface energy of 37 endings of 9 low-index faces that aren't polar, each in its smallest cell, at chemical potentials midway between those of the film's equilibria with its two neighbouring solids. In rev-vdW-DF2's tests of this slab with Cl, CO and an adatom, a finer k-mesh than the energies' moved an energy of adsorption by up to 0.02 eV (1.4%), and more held layers by 0.11 eV (9.7%), where the percentages are of those energies' mean size.", "method": "Plane-wave PAW DFT in our DFT code. rev-vdW-DF2 made the structures and vibrations, from starts that learned potentials proposed, and r²SCAN+rVV10, optB88-vdW and RPBE are single points on those structures. optB88-vdW is close kin to rev-vdW-DF2, so their agreement shows little, and RPBE has no dispersion, so it binds large fragments too weakly. A star marks what is adsorbed. Each fragment is alone in its cell on a clean face, where a film that grows is crowded and rough. Energies are electronic, with no zero-point energy unless they say so. The slab is Pt48Si48, with its lowest 48 atoms held, in a cell of 1.58 nm² by 25 Å, with a dipole correction. Its k-mesh is 2×2 shifted for structures and 2×2 shifted for energies, which are extrapolated from a Gaussian smearing of 0.2 eV. Each energy had a search for lower electronic states. rev-vdW-DF2's also tested for a magnet, and the other methods have spin only where it found one. Wavenumbers are with the slab held still, so by the reduced mass the stretch of a bond to one of its atoms is too low, by up to about half where that atom is much the lighter. Reactants and products are each at their lowest found, and apart, from runs that aren't among those timed here. Atoms count as bonded within 1.22 times the sum of their covalent radii plus 0.1 Å, and hollows of different stacking aren't told apart.", "search": "The learned potential PET-MAD began 18 scans and 40 guesses with the bonds half made, and refined the lowest, which it also tried at 24 other places. Another learned potential climbed from 32 copies of the lowest tops. DFT tried 3 of the lowest paths, and a lower one may exist. Moves between sites and conformers are taken to be faster than the step. One calculator jumped between all these structures, which is the likely cause of any warning on its trajectory's energy.", "known_errors": ["Against 15 barriers of small molecules on Ru, Rh, Ir and NiAl, derived from measurements (three are those of functionals that match molecular beams, one of them RPBE), the mean absolute error was 0.41 eV (46% of the mean size) in rev-vdW-DF2, 0.50 (55%) in r²SCAN+rVV10, 0.35 (39%) in optB88-vdW and 0.16 (18%) in RPBE. On average rev-vdW-DF2 put the 7 from the gas 0.56 eV (77%) too low, the 5 splittings on the surface 0.29 eV (31%) too low and the 3 recombinations 0.28 eV (22%) too high. In rev-vdW-DF2, 29 differences between them of over 0.2 eV (0.87 on average) were 58% off, and 86% had the right sign. So rev-vdW-DF2 missed our pass mark (0.2 eV and 25%, with differences under 50% off and 85% right in sign). RPBE met it. Trends between faces are barely tested. No measured case had a halogen, a precursor or a large ligand, or was on Mo or a silicide.", "A random 162 steps were searched again on PET-MAD alone, about three times as hard and from another seed. In rev-vdW-DF2 its top was over 0.1 eV lower (about 14% of a typical barrier) in 24, and that much higher in 11. Only 10 of the lower ones were converged saddles that lead to the products, and those were at most 0.5 eV lower.", "As a test of the program alone, VASP made r²SCAN+rVV10 single points on the same structures for 1099 steps of smaller fragments without spin. Its barriers differed from our DFT code's by a mean 0.004 eV (0.6% of their mean size), and by at most 0.03."], "outcome": "The top is a saddle that was converged on DFT's forces, with a negative curvature along its mode. DFT relaxations from its two sides gave the structures before and after it. Those could stop at 0.05 eV/Å, so either may be a shelf and no true minimum.", "top_above_the_reactants_eV": {"rev-vdW-DF2": 0.32, "r²SCAN+rVV10": 0.23, "optB88-vdW": 0.39, "RPBE": 0.36, "range": "0.16 eV, 49% of their mean size (0.16 eV without RPBE)"}, "reaction_energy_eV": {"rev-vdW-DF2": -0.44, "r²SCAN+rVV10": -0.57, "optB88-vdW": -0.39, "RPBE": -0.48, "range": "0.18 eV, 38% of their mean size (0.18 eV without RPBE)", "signs": "agree"}, "rates": {"about": "By transition-state theory, at kT/h over the highest in free energy of the top and the two sides, with no tunnelling, diffusion or count of equivalent paths. Where two fragments meet, a constant is per site, and is to be multiplied by both coverages. The adsorbate's atoms vibrate harmonically on a rigid slab, with imaginary modes and those under 50 cm⁻¹ raised to that, which understates the entropy of what is loosely bound.", "°C": [200, 300, 400], "forward": {"rev-vdW-DF2_zero_point_change_to_the_top_eV": -0.02, "rev-vdW-DF2_prefactor_over_the_top_at_300_°C_per_s": "3.3e+12", "log10_rate_constant_per_s": {"rev-vdW-DF2": [9.2, 9.8, 10.2], "r²SCAN+rVV10": [10.2, 10.6, 10.9], "optB88-vdW": [8.6, 9.3, 9.8], "RPBE": [8.9, 9.5, 10.0], "range": [1.6, 1.3, 1.1], "range_without_RPBE": [1.6, 1.3, 1.1]}}, "backward": {"rev-vdW-DF2_zero_point_change_to_the_top_eV": -0.01, "rev-vdW-DF2_prefactor_over_the_top_at_300_°C_per_s": "3.5e+12", "log10_rate_constant_per_s": {"rev-vdW-DF2": [4.5, 5.9, 6.9], "r²SCAN+rVV10": [4.0, 5.5, 6.6], "optB88-vdW": [4.4, 5.8, 6.8], "RPBE": [3.6, 5.2, 6.3], "range": [0.9, 0.7, 0.6], "range_without_RPBE": [0.5, 0.4, 0.3]}}}, "in_rev-vdW-DF2": {"apart": {"SiClCH3*": "Si to 2 Pt and 1 Si", "SiCH3*": "Si to 2 Pt and 1 Si", "Cl*": "Cl to 1 Si"}, "along_the_path": {"before": {"eV_against_the_top_on_the_structures_mesh": -0.26, "parting_Si5–Cl6_Å": 2.1, "bonded": "Si to 1 Pt and 1 Si"}, "top": {"eV_against_the_top_on_the_structures_mesh": 0.0, "parting_Si5–Cl6_Å": 2.69, "bonded": "Si to 1 Pt and 1 Si; Cl to 1 Si"}, "after": {"eV_against_the_top_on_the_structures_mesh": -0.8, "parting_Si5–Cl6_Å": 4.08, "bonded": "Si to 2 Pt and 1 Si; Cl to 1 Si"}}, "at_the_top": {"bonds_to_the_slab_Å": {"Si5–Si(s)": [2.33], "Si5–Pt(s)": [2.34], "Cl6–Si(s)": [2.21]}, "own_bonds_Å": {"C1–H2": 1.1, "C1–H3": 1.1, "C1–H4": 1.1, "C1–Si5": 1.87, "Si5–Cl6": 2.69}, "bader_charge_e": 0.05, "bader_charges_e": {"C1": -0.74, "H2": 0.06, "H3": 0.05, "H4": 0.05, "Si5": 1.32, "Cl6": -0.69}, "work_function_eV": {"clean": 5.07, "with_it": 4.6}, "d_band_centre_of_the_bonded_atoms_when_clean_eV": -3.28, "largest_move_of_a_slab_atom_Å": 0.16, "wavenumbers_cm-1": "142i 59 93 99 143 184 252 268 282 699 744 749 1211 1377 1383 2940 3030 3037", "structure_Å": "C1 0.00 0.00 2.62; H2 0.15 1.09 2.61; H3 -1.08 -0.21 2.63; H4 0.47 -0.43 3.52; Si5 0.73 -0.75 1.07; Cl6 3.22 -0.32 2.01; Pt(s) 1.35 -0.25 -1.12; Si(s) 1.19 -2.80 0.07; Si(s) 3.61 -0.11 -0.15"}}, "run_times": ["a search for a fragment's poses with the learned potential PET-MAD (102 atoms): 427 s on 16 vCPUs (AMD EPYC).", "a search for a step's saddles with the learned potential PET-MAD (102 atoms): 868 s on 16 vCPUs (AMD EPYC).", "rev-vdW-DF2 search for a saddle and its ends in our DFT code, with the learned potential PET-MAD choosing the steps (102 atoms): 1,082 s on 16 vCPUs (AMD EPYC).", "rev-vdW-DF2 relaxation of a slab in our DFT code (96 atoms): 43 s on 16 vCPUs (AMD EPYC).", "rev-vdW-DF2 single point on a slab in our DFT code, with a search for lower electronic states, 3 runs (96 to 102 atoms): 25 to 295 s each on 16 vCPUs (AMD EPYC).", "r²SCAN+rVV10 single point on a slab in our DFT code, with a search for lower electronic states, 2 runs (96 to 102 atoms): 137 to 561 s each on 16 vCPUs (AMD EPYC, Intel Xeon).", "optB88-vdW single point on a slab in our DFT code, with a search for lower electronic states, 2 runs (96 to 102 atoms): 42 to 196 s each on 16 vCPUs (AMD EPYC, Intel Xeon).", "RPBE single point on a slab in our DFT code, with a search for lower electronic states, 2 runs (96 to 102 atoms): 25 to 84 s each on 16 vCPUs (AMD EPYC, Intel Xeon).", "searches for saddles and their ends with a learned potential, and not DFT (102 atoms): 20 s on one shared H100.", "rev-vdW-DF2 force constants of an adsorbate by finite differences in our DFT code (102 atoms): 1,985 s on 16 vCPUs (Intel Xeon)."]}